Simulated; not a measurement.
{"formula": "Cs4CdSb2", "space_group": "R-3m", "property": "relaxed structure and formation energy", "method": {"name": "r²SCAN+rVV10", "program": "dft"}, "notes": ["A learned potential took the relaxation's first steps, and DFT finished it. No distortion of lower symmetry was looked for, except any that an order of spins or orbitals brings, so the crystal may be unstable against one.", "The values with spin–orbit coupling rest on a further run, with no atom moved. All the others leave it out.", "The hull is built from a list of measured and predicted phases of these elements, in the same method. Most of those were relaxed by a learned potential and then loosely by DFT, which in a few left the potential's cell as it was.", "A label such as Cs1 counts that element's sites, in the structure's order.", "The formation energy is relative to bcc Cs, hcp Cd and rhombohedral Sb.", "Our list of phases has no other structure of this formula, so none was compared.", "Without spin–orbit coupling, a narrow gap in r²SCAN+rVV10 of a compound of Sb, Te, Hg or Tl can be too wide as well as too narrow."], "values": {"formation_energy_eV_per_atom": -0.571, "energy_above_hull_meV_per_atom": 0, "cohesive_energy_eV_per_atom": 2.0, "band_gap_eV": 1.03, "gap_is_direct": false, "least_direct_gap_eV": 1.27, "density_g_per_cm3": 3.89, "volume_Å3_per_atom": 54.12, "magnetic_order": "none", "formation_energy_with_spin_orbit_eV_per_atom": -0.574, "band_gap_with_spin_orbit_eV": 1.01, "least_direct_gap_with_spin_orbit_eV": 1.12, "dimensions_of_bonding": 3, "is_polar": false, "nearest_neighbours_Å": {"Cd–Sb": 2.65, "Cs–Sb": 3.79}, "neighbours": {"Cs1": "4 Sb (1 at 3.79 and 3 at 3.96 Å) and 6 Cs (3 at 4.52 and 3 at 4.54 Å)", "Cs2": "3 Sb at 3.97 Å, 3 Cd at 4.00 Å and 6 Cs (3 at 4.52 and 3 at 4.66 Å)", "Cd": "2 Sb at 2.65 Å (180° apart) and 6 Cs at 4.00 Å", "Sb": "1 Cd at 2.65 Å and 7 Cs (1 at 3.79, 3 at 3.96 and 3 at 3.97 Å)"}, "lowest_mixture_of_other_formulas": [{"formula": "Cs3Sb", "space_group": "Pmmn", "share_of_atoms": 0.571, "formation_energy_eV_per_atom": -0.578, "structure_is_from": "our own calculations"}, {"formula": "CsCdSb", "space_group": "P4/nmm", "share_of_atoms": 0.429, "formation_energy_eV_per_atom": -0.534, "structure_is_by_analogy": true}], "energy_above_that_mixture_meV_per_atom": -12}, "structure": {"cell": {"a": 6.508, "c": 30.987}, "sites": [["Cs", "6c", 0, 0, 0.2078], ["Cs", "6c", 0, 0, 0.3778], ["Cd", "3a", 0, 0, 0], ["Sb", "6c", 0, 0, 0.0855]], "relaxed_in": "r²SCAN+rVV10", "before_relaxation": {"source": "a calculated one from the Open Quantum Materials Database", "space_group": "R-3m", "cell": {"a": 6.623, "c": 31.343}, "sites": [["Cs", "6c", 0, 0, 0.2082], ["Cs", "6c", 0, 0, 0.3819], ["Cd", "3a", 0, 0, 0], ["Sb", "6c", 0, 0, 0.0859]]}}, "notes_on_the_results": {"notes": ["The relaxed crystal is itself among the listed phases, one from OQMD.", "No moments survive from a start with parallel spins.", "The band gap is indirect, from the zone-boundary point k = (0.5, 0, 0.5) to Γ. The least direct gap lies at Γ. Here k is in the reciprocal axes of the conventional cell."], "on_the_method": {"known_error": "On compounds with a large volume per atom in our tests, it missed measured formation enthalpies by 0.06 eV per atom and volumes by 1.7% on average. Its competing phases and elements may have used any of our builds. Put on one zero, their energies agreed within 0.13 meV per atom in nine of ten, but about one magnetic run in fifty ended in another state."}}, "run_times": {"relaxation_and_ground_state": ["The learned potential PET-MAD, first guess at the structure, which DFT may not use (7 atoms): 20 s on 4 vCPUs (Intel Xeon).", "r²SCAN+rVV10 single point, 2 runs (7 atoms): 7 s (25 k-points) and 15 s (36 k-points, spin-polarised) on 4 vCPUs (Intel Xeon).", "r²SCAN+rVV10 relaxation (7 atoms, 49 k-points, 7 steps): 25 s on 4 vCPUs (Intel Xeon).", "r²SCAN+rVV10 relaxation (7 atoms, 108 k-points, 2 steps): 11 s on 16 vCPUs (Intel Xeon).", "r²SCAN+rVV10 single point with band energies, 2 runs (7 atoms, 36 k-points): 11 s (bands at 19 k-points) and 18 s (bands at 40 k-points) on 4 vCPUs (Intel Xeon).", "r²SCAN+rVV10+SOC single point with band energies (7 atoms, 25 k-points, bands at 9 k-points): 9 s on 16 vCPUs (Intel Xeon).", "Together these used 12 vCPU-minutes."]}}